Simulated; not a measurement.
{"series": "The ions of IrX, in the gas", "what_changes": "the ligand X", "about": "These values are gathered from the members' own records, and the series may have further members that aren't given here. A pair of members is compared in the methods that have both. The methods disagree on it if two put it in opposite orders, each by more than any stated margin, and it's otherwise too close to tell if one is within that margin. Signs are counted likewise. A percentage is null where the mean size is within the margin. Agreement between methods doesn't show that they're right.", "quantities": [{"quantity": "the vertical ionisation energy, in eV", "methods_and_checks": ["Single points in PySCF, in a triple-zeta basis with diffuse functions (quadruple zeta for CCSD(T)), on ωB97X-D3(BJ) structures, with a shared spin–orbit shift and, unless the value is vertical, zero-point energy. A member may never have been made. The check that follows covers only the members that are marked as within it. On 24 measured vertical ionisation energies of transition metals' compounds (d⁰ and d¹⁰ halides and oxides, metallocenes and two carbonyls), ωB97M-V is off by a mean of 0.22 eV (2.3%), which passes the limit of 5% that was set beforehand, as do its trends."], "members": [{"member": "IrCp (X = Cp)", "ωB97M-V": 6.54, "PBE0-D3(BJ)": 6.58, "r²SCAN-D4": 6.65, "B2GP-PLYP-D3(BJ)": 6.5, "CCSD(T)": 6.52}, {"member": "Ir(MeCp) (X = MeCp, methylcyclopentadienyl)", "note": "In r²SCAN-D4, Ir(MeCp)⁺ at the neutral's structure slid away from the electronic state that it started in.", "ωB97M-V": 6.32, "PBE0-D3(BJ)": 6.39, "r²SCAN-D4": 6.5, "B2GP-PLYP-D3(BJ)": 6.29, "CCSD(T)": 6.38}, {"member": "Ir(EtCp) (X = EtCp, ethylcyclopentadienyl)", "ωB97M-V": 6.35, "PBE0-D3(BJ)": 6.37, "r²SCAN-D4": 6.43, "B2GP-PLYP-D3(BJ)": 6.31, "CCSD(T)": 6.36}, {"member": "Ir(C5Me5) (X = C5Me5, pentamethylcyclopentadienyl)", "note": "The methods disagree on the spin of Ir(C5Me5): the singlet is lower in B2GP-PLYP-D3(BJ), by up to 0.15 eV. The relaxed Ir(C5Me5) is taken as the triplet in every method.", "ωB97M-V": 5.78, "PBE0-D3(BJ)": 5.75, "r²SCAN-D4": 5.78, "B2GP-PLYP-D3(BJ)": 5.7}, {"member": "Ir(allyl) (X = allyl, allyl)", "ωB97M-V": 6.92, "PBE0-D3(BJ)": 6.96, "r²SCAN-D4": 7.02, "B2GP-PLYP-D3(BJ)": 7.15, "CCSD(T)": 7.17}, {"member": "IrH (X = H)", "ωB97M-V": 8.81, "PBE0-D3(BJ)": 8.82, "r²SCAN-D4": 8.83, "B2GP-PLYP-D3(BJ)": 8.82, "CCSD(T)": 8.74}, {"member": "IrMe (X = Me)", "ωB97M-V": 8.32, "PBE0-D3(BJ)": 8.23, "r²SCAN-D4": 8.32, "B2GP-PLYP-D3(BJ)": 8.37, "CCSD(T)": 8.35}, {"member": "Ir(SiH3) (X = SiH3, silyl)", "ωB97M-V": 8.62, "PBE0-D3(BJ)": 8.61, "r²SCAN-D4": 8.61, "B2GP-PLYP-D3(BJ)": 8.69, "CCSD(T)": 8.66}, {"member": "IrF (X = F)", "note": "The spin–orbit shift, which is only rough for a transition metal's ions, is 0.11 eV for this value.", "ωB97M-V": 9.39, "PBE0-D3(BJ)": 9.39, "r²SCAN-D4": 9.54, "B2GP-PLYP-D3(BJ)": 9.47, "CCSD(T)": 9.4}, {"member": "IrCl (X = Cl)", "note": "The lowest state of IrCl⁺ at the neutral's structure differs from the neutral's by more than one electron's orbital, so a spectrum's first strong band may be another's.", "ωB97M-V": 9.13, "PBE0-D3(BJ)": 9.03, "r²SCAN-D4": 9.11, "B2GP-PLYP-D3(BJ)": 9.12, "CCSD(T)": 9.08}, {"member": "IrBr (X = Br)", "ωB97M-V": 8.92, "PBE0-D3(BJ)": 8.79, "r²SCAN-D4": 8.85, "B2GP-PLYP-D3(BJ)": 8.88, "CCSD(T)": 8.75}, {"member": "IrI (X = I)", "ωB97M-V": 8.59, "PBE0-D3(BJ)": 8.44, "r²SCAN-D4": 8.39, "B2GP-PLYP-D3(BJ)": 8.46, "CCSD(T)": 8.41}, {"member": "Ir(NH2) (X = NH2, amido)", "note": "The lowest state of Ir(NH2)⁺ at the neutral's structure differs from the neutral's by more than one electron's orbital, so a spectrum's first strong band may be another's.", "ωB97M-V": 8.03, "PBE0-D3(BJ)": 7.95, "r²SCAN-D4": 8.05, "B2GP-PLYP-D3(BJ)": 8.06, "CCSD(T)": 8.12}, {"member": "Ir(NMe2) (X = NMe2, dimethylamido)", "ωB97M-V": 7.39, "PBE0-D3(BJ)": 7.3, "r²SCAN-D4": 7.39, "B2GP-PLYP-D3(BJ)": 7.51, "CCSD(T)": 7.54}, {"member": "Ir(OH) (X = OH, hydroxo)", "note": "The lowest state of Ir(OH)⁺ at the neutral's structure differs from the neutral's by more than one electron's orbital, so a spectrum's first strong band may be another's.", "ωB97M-V": 8.76, "PBE0-D3(BJ)": 8.69, "r²SCAN-D4": 8.77, "B2GP-PLYP-D3(BJ)": 8.77, "CCSD(T)": 8.78}, {"member": "Ir(OMe) (X = OMe, methoxo)", "note": "The lowest state of Ir(OMe)⁺ at the neutral's structure differs from the neutral's by more than one electron's orbital, so a spectrum's first strong band may be another's.", "ωB97M-V": 8.33, "PBE0-D3(BJ)": 8.23, "r²SCAN-D4": 8.28, "B2GP-PLYP-D3(BJ)": 8.3, "CCSD(T)": 8.38}, {"member": "Ir(O2CH) (X = O2CH, formato)", "note": "The singlet of Ir(O2CH) lies too close to its triplet to be sure of its spin.", "ωB97M-V": 8.66, "PBE0-D3(BJ)": 8.57, "r²SCAN-D4": 8.58, "B2GP-PLYP-D3(BJ)": 8.67, "CCSD(T)": 8.66}, {"member": "Ir(OAc) (X = OAc, acetato)", "note": "In the reference determinant of B2GP-PLYP-D3(BJ), Ir(OAc)⁺ at the neutral's structure is a mixture of spins (⟨S²⟩ is 1.02, against 0.75 for a pure doublet), which makes B2GP-PLYP-D3(BJ) less sure. The lowest state of Ir(OAc)⁺ at the neutral's structure differs from the neutral's by more than one electron's orbital, so a spectrum's first strong band may be another's. Its own record has more doubts.", "ωB97M-V": 8.07, "PBE0-D3(BJ)": 8.06, "r²SCAN-D4": 8.06, "B2GP-PLYP-D3(BJ)": 8.15, "CCSD(T)": 8.08}, {"member": "Ir(acac) (X = acac, acetylacetonato)", "ωB97M-V": 6.77, "PBE0-D3(BJ)": 6.8, "r²SCAN-D4": 6.88, "B2GP-PLYP-D3(BJ)": 6.97, "CCSD(T)": 7.04}, {"member": "Ir(hfac) (X = hfac, hexafluoroacetylacetonato)", "ωB97M-V": 7.87, "PBE0-D3(BJ)": 7.94, "r²SCAN-D4": 8.0, "B2GP-PLYP-D3(BJ)": 8.14}, {"member": "Ir(thd) (X = thd, 2,2,6,6-tetramethyl-3,5-heptanedionato)", "ωB97M-V": 6.6, "PBE0-D3(BJ)": 6.61, "r²SCAN-D4": 6.68, "B2GP-PLYP-D3(BJ)": 6.79}, {"member": "Ir(Me-amd) (X = Me-amd, N,N'-dimethylacetamidinato)", "ωB97M-V": 6.08, "PBE0-D3(BJ)": 6.05, "r²SCAN-D4": 6.01, "B2GP-PLYP-D3(BJ)": 6.18, "CCSD(T)": 6.2}, {"member": "Ir(iPr-amd) (X = iPr-amd, N,N'-diisopropylacetamidinato)", "ωB97M-V": 5.92, "PBE0-D3(BJ)": 5.87, "r²SCAN-D4": 5.84, "B2GP-PLYP-D3(BJ)": 6.0}, {"member": "Ir(dmae) (X = dmae, 2-dimethylaminoethoxo)", "ωB97M-V": 6.19, "PBE0-D3(BJ)": 6.12, "r²SCAN-D4": 6.06, "B2GP-PLYP-D3(BJ)": 6.29, "CCSD(T)": 6.31}], "agreement": {"margin": 0.05, "all methods": {"on_each_member's_sign": {"agree": 24, "disagree": 0}, "on_each_pair's_order": {"agree": 261, "disagree": 1, "too_close_to_tell": 14}}, "PBE0-D3(BJ) against ωB97M-V": {"on_each_member's_sign": {"agree": 24, "disagree": 0}, "on_each_pair's_order": {"agree": 267, "disagree": 0, "too_close_to_tell": 9}, "mean_difference": -0.0338, "mean_absolute_difference_as_percent_of_the_mean_size": 0.8, "mean_absolute_difference_in_changes_between_members_as_percent_of_their_mean_size": 5.4}, "r²SCAN-D4 against ωB97M-V": {"on_each_member's_sign": {"agree": 24, "disagree": 0}, "on_each_pair's_order": {"agree": 266, "disagree": 0, "too_close_to_tell": 10}, "mean_difference": 0.0112, "mean_absolute_difference_as_percent_of_the_mean_size": 0.9, "mean_absolute_difference_in_changes_between_members_as_percent_of_their_mean_size": 7.8}, "B2GP-PLYP-D3(BJ) against ωB97M-V": {"on_each_member's_sign": {"agree": 24, "disagree": 0}, "on_each_pair's_order": {"agree": 266, "disagree": 1, "too_close_to_tell": 9}, "mean_difference": 0.0513, "mean_absolute_difference_as_percent_of_the_mean_size": 1.1, "mean_absolute_difference_in_changes_between_members_as_percent_of_their_mean_size": 8.4}, "CCSD(T) against ωB97M-V": {"on_each_member's_sign": {"agree": 20, "disagree": 0}, "on_each_pair's_order": {"agree": 180, "disagree": 0, "too_close_to_tell": 10}, "mean_difference": 0.037, "mean_absolute_difference_as_percent_of_the_mean_size": 1.1, "mean_absolute_difference_in_changes_between_members_as_percent_of_their_mean_size": 9.9}}}, {"quantity": "the adiabatic ionisation energy, in eV", "methods_and_checks": ["Single points in PySCF, in a triple-zeta basis with diffuse functions (quadruple zeta for CCSD(T)), on ωB97X-D3(BJ) structures, with a shared spin–orbit shift and, unless the value is vertical, zero-point energy. A member may never have been made. Each ion has the lowest form that any start reached. Other isomers weren't searched for, and may lie lower. The check that follows covers only the members that are marked as within it. On 23 measured adiabatic ionisation energies of transition metals' compounds (small oxides, carbonyls, Cp compounds and three monofluorides), ωB97M-V is off by a mean of 0.22 eV (2.9%), which passes the limit of 5% that was set beforehand, as do its trends."], "members": [{"member": "IrCp (X = Cp)", "ωB97M-V": 6.4, "PBE0-D3(BJ)": 6.44, "r²SCAN-D4": 6.6, "B2GP-PLYP-D3(BJ)": 6.35, "CCSD(T)": 6.43}, {"member": "Ir(MeCp) (X = MeCp, methylcyclopentadienyl)", "ωB97M-V": 6.18, "PBE0-D3(BJ)": 6.22, "r²SCAN-D4": 6.38, "B2GP-PLYP-D3(BJ)": 6.13, "CCSD(T)": 6.23}, {"member": "Ir(EtCp) (X = EtCp, ethylcyclopentadienyl)", "ωB97M-V": 6.19, "PBE0-D3(BJ)": 6.23, "r²SCAN-D4": 6.38, "B2GP-PLYP-D3(BJ)": 6.15, "CCSD(T)": 6.25}, {"member": "Ir(C5Me5) (X = C5Me5, pentamethylcyclopentadienyl)", "note": "The methods disagree on the spin of Ir(C5Me5): the singlet is lower in B2GP-PLYP-D3(BJ), by up to 0.15 eV. The relaxed Ir(C5Me5) is taken as the triplet in every method.", "ωB97M-V": 5.66, "PBE0-D3(BJ)": 5.64, "r²SCAN-D4": 5.72, "B2GP-PLYP-D3(BJ)": 5.58}, {"member": "Ir(allyl) (X = allyl, allyl)", "ωB97M-V": 6.85, "PBE0-D3(BJ)": 6.94, "r²SCAN-D4": 7.0, "B2GP-PLYP-D3(BJ)": 7.11, "CCSD(T)": 7.12}, {"member": "IrH (X = H)", "ωB97M-V": 8.81, "PBE0-D3(BJ)": 8.82, "r²SCAN-D4": 8.83, "B2GP-PLYP-D3(BJ)": 8.82, "CCSD(T)": 8.74}, {"member": "IrMe (X = Me)", "ωB97M-V": 8.3, "PBE0-D3(BJ)": 8.21, "r²SCAN-D4": 8.3, "B2GP-PLYP-D3(BJ)": 8.34, "CCSD(T)": 8.33}, {"member": "Ir(SiH3) (X = SiH3, silyl)", "note": "Ir(SiH3)⁺ has 1 stretched or broken Si–H bond (2.39 Å) and 1 new Ir–H contact at a bonding distance (1.55 Å). So this value isn't comparable with an intact ion's.", "ωB97M-V": 7.09, "PBE0-D3(BJ)": 7.15, "r²SCAN-D4": 7.1, "B2GP-PLYP-D3(BJ)": 7.02, "CCSD(T)": 7.07}, {"member": "IrF (X = F)", "note": "The spin–orbit shift, which is only rough for a transition metal's ions, is 0.12 eV for this value.", "ωB97M-V": 9.34, "PBE0-D3(BJ)": 9.34, "r²SCAN-D4": 9.49, "B2GP-PLYP-D3(BJ)": 9.43, "CCSD(T)": 9.38}, {"member": "IrCl (X = Cl)", "ωB97M-V": 9.02, "PBE0-D3(BJ)": 8.96, "r²SCAN-D4": 9.05, "B2GP-PLYP-D3(BJ)": 9.09, "CCSD(T)": 9.03}, {"member": "IrBr (X = Br)", "ωB97M-V": 8.9, "PBE0-D3(BJ)": 8.8, "r²SCAN-D4": 8.78, "B2GP-PLYP-D3(BJ)": 8.84, "CCSD(T)": 8.81}, {"member": "IrI (X = I)", "note": "The spin–orbit shift, which is only rough for a transition metal's ions, is 0.12 eV for this value. With the spin–orbit shift, which the relaxation lacks, the relaxed IrI⁺ is 0.06 eV higher than at the neutral's structure, so it may not be the lowest form.", "ωB97M-V": 8.65, "PBE0-D3(BJ)": 8.51, "r²SCAN-D4": 8.46, "B2GP-PLYP-D3(BJ)": 8.51, "CCSD(T)": 8.49}, {"member": "Ir(NH2) (X = NH2, amido)", "ωB97M-V": 8.05, "PBE0-D3(BJ)": 7.97, "r²SCAN-D4": 8.06, "B2GP-PLYP-D3(BJ)": 8.08, "CCSD(T)": 8.13}, {"member": "Ir(NMe2) (X = NMe2, dimethylamido)", "note": "The quartet of Ir(NMe2)⁺ lies too close to its doublet to be sure of its spin. In the reference determinant of CCSD(T), Ir(NMe2)⁺ is a mixture of spins (⟨S²⟩ is 0.97, against 0.75 for a pure doublet), which makes CCSD(T) less sure.", "ωB97M-V": 7.28, "PBE0-D3(BJ)": 7.24, "r²SCAN-D4": 7.22, "B2GP-PLYP-D3(BJ)": 7.16, "CCSD(T)": 7.19}, {"member": "Ir(OH) (X = OH, hydroxo)", "ωB97M-V": 8.7, "PBE0-D3(BJ)": 8.64, "r²SCAN-D4": 8.73, "B2GP-PLYP-D3(BJ)": 8.73, "CCSD(T)": 8.76}, {"member": "Ir(OMe) (X = OMe, methoxo)", "ωB97M-V": 8.25, "PBE0-D3(BJ)": 8.17, "r²SCAN-D4": 8.22, "B2GP-PLYP-D3(BJ)": 8.25, "CCSD(T)": 8.34}, {"member": "Ir(O2CH) (X = O2CH, formato)", "note": "The singlet of Ir(O2CH) lies too close to its triplet to be sure of its spin.", "ωB97M-V": 8.04, "PBE0-D3(BJ)": 8.04, "r²SCAN-D4": 8.1, "B2GP-PLYP-D3(BJ)": 8.09, "CCSD(T)": 8.06}, {"member": "Ir(OAc) (X = OAc, acetato)", "note": "The singlet of Ir(OAc) lies too close to its triplet to be sure of its spin.", "ωB97M-V": 7.61, "PBE0-D3(BJ)": 7.57, "r²SCAN-D4": 7.63, "B2GP-PLYP-D3(BJ)": 7.64, "CCSD(T)": 7.65}, {"member": "Ir(acac) (X = acac, acetylacetonato)", "ωB97M-V": 6.74, "PBE0-D3(BJ)": 6.78, "r²SCAN-D4": 6.85, "B2GP-PLYP-D3(BJ)": 6.94, "CCSD(T)": 7.02}, {"member": "Ir(hfac) (X = hfac, hexafluoroacetylacetonato)", "ωB97M-V": 7.8, "PBE0-D3(BJ)": 7.88, "r²SCAN-D4": 7.96, "B2GP-PLYP-D3(BJ)": 8.08}, {"member": "Ir(thd) (X = thd, 2,2,6,6-tetramethyl-3,5-heptanedionato)", "ωB97M-V": 6.58, "PBE0-D3(BJ)": 6.59, "r²SCAN-D4": 6.66, "B2GP-PLYP-D3(BJ)": 6.76}, {"member": "Ir(Me-amd) (X = Me-amd, N,N'-dimethylacetamidinato)", "ωB97M-V": 6.01, "PBE0-D3(BJ)": 5.94, "r²SCAN-D4": 5.9, "B2GP-PLYP-D3(BJ)": 6.06, "CCSD(T)": 6.11}, {"member": "Ir(iPr-amd) (X = iPr-amd, N,N'-diisopropylacetamidinato)", "ωB97M-V": 5.83, "PBE0-D3(BJ)": 5.73, "r²SCAN-D4": 5.68, "B2GP-PLYP-D3(BJ)": 5.86}, {"member": "Ir(dmae) (X = dmae, 2-dimethylaminoethoxo)", "ωB97M-V": 6.08, "PBE0-D3(BJ)": 6.0, "r²SCAN-D4": 5.95, "B2GP-PLYP-D3(BJ)": 6.12, "CCSD(T)": 6.21}], "agreement": {"margin": 0.05, "all methods": {"on_each_member's_sign": {"agree": 24, "disagree": 0}, "on_each_pair's_order": {"agree": 260, "disagree": 2, "too_close_to_tell": 14}}, "PBE0-D3(BJ) against ωB97M-V": {"on_each_member's_sign": {"agree": 24, "disagree": 0}, "on_each_pair's_order": {"agree": 271, "disagree": 0, "too_close_to_tell": 5}, "mean_difference": -0.0229, "mean_absolute_difference_as_percent_of_the_mean_size": 0.8, "mean_absolute_difference_in_changes_between_members_as_percent_of_their_mean_size": 5.5}, "r²SCAN-D4 against ωB97M-V": {"on_each_member's_sign": {"agree": 24, "disagree": 0}, "on_each_pair's_order": {"agree": 268, "disagree": 0, "too_close_to_tell": 8}, "mean_difference": 0.0288, "mean_absolute_difference_as_percent_of_the_mean_size": 1.3, "mean_absolute_difference_in_changes_between_members_as_percent_of_their_mean_size": 9.8}, "B2GP-PLYP-D3(BJ) against ωB97M-V": {"on_each_member's_sign": {"agree": 24, "disagree": 0}, "on_each_pair's_order": {"agree": 265, "disagree": 1, "too_close_to_tell": 10}, "mean_difference": 0.0325, "mean_absolute_difference_as_percent_of_the_mean_size": 1.1, "mean_absolute_difference_in_changes_between_members_as_percent_of_their_mean_size": 8.9}, "CCSD(T) against ωB97M-V": {"on_each_member's_sign": {"agree": 20, "disagree": 0}, "on_each_pair's_order": {"agree": 180, "disagree": 0, "too_close_to_tell": 10}, "mean_difference": 0.043, "mean_absolute_difference_as_percent_of_the_mean_size": 1.1, "mean_absolute_difference_in_changes_between_members_as_percent_of_their_mean_size": 9.0}}}, {"quantity": "the adiabatic electron affinity, in eV", "methods_and_checks": ["Single points in PySCF, in a triple-zeta basis with diffuse functions (quadruple zeta for CCSD(T)), on ωB97X-D3(BJ) structures, with a shared spin–orbit shift and, unless the value is vertical, zero-point energy. A member may never have been made. Each ion has the lowest form that any start reached. Other isomers weren't searched for, and may lie lower. The check that follows covers only the members that are marked as within it. On 36 measured adiabatic electron affinities of transition metals' compounds (mostly oxides and carbonyls, with only two halides), ωB97M-V is off by a mean of 0.20 eV (9.8%), which passes the limit of 12% that was set beforehand, as do its trends."], "members": [{"member": "IrCp (X = Cp)", "ωB97M-V": 1.08, "PBE0-D3(BJ)": 1.11, "r²SCAN-D4": 1.21, "B2GP-PLYP-D3(BJ)": 1.13, "CCSD(T)": 1.26}, {"member": "Ir(MeCp) (X = MeCp, methylcyclopentadienyl)", "ωB97M-V": 1.07, "PBE0-D3(BJ)": 1.08, "r²SCAN-D4": 1.17, "B2GP-PLYP-D3(BJ)": 1.11, "CCSD(T)": 1.23}, {"member": "Ir(EtCp) (X = EtCp, ethylcyclopentadienyl)", "ωB97M-V": 1.07, "PBE0-D3(BJ)": 1.07, "r²SCAN-D4": 1.16, "B2GP-PLYP-D3(BJ)": 1.08, "CCSD(T)": 1.22}, {"member": "Ir(C5Me5) (X = C5Me5, pentamethylcyclopentadienyl)", "note": "The methods disagree on the spin of Ir(C5Me5): the singlet is lower in B2GP-PLYP-D3(BJ), by up to 0.15 eV. The relaxed Ir(C5Me5) is taken as the triplet in every method.", "ωB97M-V": 0.89, "PBE0-D3(BJ)": 0.85, "r²SCAN-D4": 0.91, "B2GP-PLYP-D3(BJ)": 0.85}, {"member": "Ir(allyl) (X = allyl, allyl)", "ωB97M-V": 0.65, "PBE0-D3(BJ)": 0.75, "r²SCAN-D4": 0.85, "B2GP-PLYP-D3(BJ)": 0.73, "CCSD(T)": 0.8}, {"member": "IrH (X = H)", "note": "The spin–orbit shift, which is only rough for a transition metal's ions, is 0.11 eV for this value. In the reference determinant of B2GP-PLYP-D3(BJ), IrH⁻ is a mixture of spins (⟨S²⟩ is 1.06, against 0.75 for a pure doublet), which makes B2GP-PLYP-D3(BJ) less sure.", "ωB97M-V": 1.14, "PBE0-D3(BJ)": 1.19, "r²SCAN-D4": 1.3, "B2GP-PLYP-D3(BJ)": 1.18, "CCSD(T)": 1.42}, {"member": "IrMe (X = Me)", "note": "In the reference determinant of B2GP-PLYP-D3(BJ), IrMe⁻ is a mixture of spins (⟨S²⟩ is 0.98, against 0.75 for a pure doublet), which makes B2GP-PLYP-D3(BJ) less sure.", "ωB97M-V": 0.97, "PBE0-D3(BJ)": 1.08, "r²SCAN-D4": 1.1, "B2GP-PLYP-D3(BJ)": 1.03, "CCSD(T)": 1.21}, {"member": "Ir(SiH3) (X = SiH3, silyl)", "ωB97M-V": 1.77, "PBE0-D3(BJ)": 1.8, "r²SCAN-D4": 1.91, "B2GP-PLYP-D3(BJ)": 1.94, "CCSD(T)": 2.06}, {"member": "IrF (X = F)", "note": "The spin–orbit shift, which is only rough for a transition metal's ions, is 0.40 eV for this value.", "ωB97M-V": 1.61, "PBE0-D3(BJ)": 1.73, "r²SCAN-D4": 1.78, "B2GP-PLYP-D3(BJ)": 1.75, "CCSD(T)": 1.91}, {"member": "IrCl (X = Cl)", "note": "The spin–orbit shift, which is only rough for a transition metal's ions, is 0.16 eV for this value. The doublet of IrCl⁻ lies too close to its quartet to be sure of its spin.", "ωB97M-V": 1.75, "PBE0-D3(BJ)": 1.84, "r²SCAN-D4": 1.94, "B2GP-PLYP-D3(BJ)": 1.87, "CCSD(T)": 1.99}, {"member": "IrBr (X = Br)", "note": "The spin–orbit shift, which is only rough for a transition metal's ions, is 0.11 eV for this value. The doublet of IrBr⁻ lies too close to its quartet to be sure of its spin.", "ωB97M-V": 1.83, "PBE0-D3(BJ)": 1.92, "r²SCAN-D4": 2.03, "B2GP-PLYP-D3(BJ)": 1.94, "CCSD(T)": 2.05}, {"member": "IrI (X = I)", "note": "The doublet of IrI⁻ lies too close to its quartet to be sure of its spin.", "ωB97M-V": 1.87, "PBE0-D3(BJ)": 1.93, "r²SCAN-D4": 2.04, "B2GP-PLYP-D3(BJ)": 1.94, "CCSD(T)": 2.02}, {"member": "Ir(NH2) (X = NH2, amido)", "note": "In the reference determinant of B2GP-PLYP-D3(BJ), Ir(NH2)⁻ is a mixture of spins (⟨S²⟩ is 1.00, against 0.75 for a pure doublet), which makes B2GP-PLYP-D3(BJ) less sure.", "ωB97M-V": 0.89, "PBE0-D3(BJ)": 0.92, "r²SCAN-D4": 0.95, "B2GP-PLYP-D3(BJ)": 0.91, "CCSD(T)": 1.1}, {"member": "Ir(NMe2) (X = NMe2, dimethylamido)", "note": "In the reference determinant of B2GP-PLYP-D3(BJ), Ir(NMe2)⁻ is a mixture of spins (⟨S²⟩ is 1.08, against 0.75 for a pure doublet), which makes B2GP-PLYP-D3(BJ) less sure.", "ωB97M-V": 0.82, "PBE0-D3(BJ)": 0.84, "r²SCAN-D4": 0.89, "B2GP-PLYP-D3(BJ)": 0.75, "CCSD(T)": 1.03}, {"member": "Ir(OH) (X = OH, hydroxo)", "note": "The doublet of Ir(OH)⁻ lies too close to its quartet to be sure of its spin.", "ωB97M-V": 1.16, "PBE0-D3(BJ)": 1.23, "r²SCAN-D4": 1.31, "B2GP-PLYP-D3(BJ)": 1.24, "CCSD(T)": 1.38}, {"member": "Ir(OMe) (X = OMe, methoxo)", "note": "The methods disagree on the spin of Ir(OMe)⁻: the quartet is lower in r²SCAN-D4 and B2GP-PLYP-D3(BJ), by up to 0.05 eV. The relaxed Ir(OMe)⁻ is taken as the doublet in every method. In the reference determinant of B2GP-PLYP-D3(BJ), Ir(OMe)⁻ is a mixture of spins (⟨S²⟩ is 1.08, against 0.75 for a pure doublet), which makes B2GP-PLYP-D3(BJ) less sure.", "ωB97M-V": 1.28, "PBE0-D3(BJ)": 1.29, "r²SCAN-D4": 1.27, "B2GP-PLYP-D3(BJ)": 1.26, "CCSD(T)": 1.44}, {"member": "Ir(O2CH) (X = O2CH, formato)", "note": "Ir(O2CH)⁻ has 1 stretched or broken Ir–O bond (4.04 Å). So this value isn't comparable with an intact ion's. The methods disagree on the spin of Ir(O2CH)⁻: the quartet is lower in r²SCAN-D4 and B2GP-PLYP-D3(BJ), by up to 0.05 eV. The relaxed Ir(O2CH)⁻ is taken as the doublet in every method. The singlet of Ir(O2CH) lies too close to its triplet to be sure of its spin. Its own record has more doubts.", "ωB97M-V": 1.9, "PBE0-D3(BJ)": 2.01, "r²SCAN-D4": 2.07, "B2GP-PLYP-D3(BJ)": 2.01, "CCSD(T)": 2.11}, {"member": "Ir(OAc) (X = OAc, acetato)", "note": "Ir(OAc)⁻ has 1 stretched or broken Ir–O bond (4.08 Å). So this value isn't comparable with an intact ion's. The methods disagree on the spin of Ir(OAc)⁻: the quartet is lower in r²SCAN-D4 and B2GP-PLYP-D3(BJ), by up to 0.03 eV. The relaxed Ir(OAc)⁻ is taken as the doublet in every method. The singlet of Ir(OAc) lies too close to its triplet to be sure of its spin. Its own record has more doubts.", "ωB97M-V": 1.75, "PBE0-D3(BJ)": 1.84, "r²SCAN-D4": 1.89, "B2GP-PLYP-D3(BJ)": 1.84, "CCSD(T)": 1.95}, {"member": "Ir(acac) (X = acac, acetylacetonato)", "note": "The doublet of Ir(acac)⁻ lies too close to its quartet to be sure of its spin.", "ωB97M-V": 0.72, "PBE0-D3(BJ)": 0.67, "r²SCAN-D4": 0.74, "B2GP-PLYP-D3(BJ)": 0.63, "CCSD(T)": 0.73}, {"member": "Ir(hfac) (X = hfac, hexafluoroacetylacetonato)", "note": "In ωB97M-V, Ir(hfac)⁻ is a mixture of spins (⟨S²⟩ is 1.35, against 0.75 for a pure doublet), and no energy is corrected for that.", "ωB97M-V": 1.75, "PBE0-D3(BJ)": 1.79, "r²SCAN-D4": 1.87, "B2GP-PLYP-D3(BJ)": 1.47}, {"member": "Ir(thd) (X = thd, 2,2,6,6-tetramethyl-3,5-heptanedionato)", "note": "The methods disagree on the spin of Ir(thd)⁻: the quartet is lower in ωB97M-V, by up to 0.06 eV. The relaxed Ir(thd)⁻ is taken as the doublet in every method. In the reference determinant of B2GP-PLYP-D3(BJ), Ir(thd)⁻ is a mixture of spins (⟨S²⟩ is 1.05, against 0.75 for a pure doublet), which makes B2GP-PLYP-D3(BJ) less sure.", "ωB97M-V": 0.62, "PBE0-D3(BJ)": 0.64, "r²SCAN-D4": 0.79, "B2GP-PLYP-D3(BJ)": 0.59}, {"member": "Ir(Me-amd) (X = Me-amd, N,N'-dimethylacetamidinato)", "note": "Ir(Me-amd)⁻ has 1 stretched or broken Ir–N bond (3.11 Å). So this value isn't comparable with an intact ion's. In the reference determinant of CCSD(T), Ir(Me-amd)⁻ is a mixture of spins (⟨S²⟩ is 0.94, against 0.75 for a pure doublet), which makes CCSD(T) and B2GP-PLYP-D3(BJ) less sure.", "ωB97M-V": 0.84, "PBE0-D3(BJ)": 0.78, "r²SCAN-D4": 0.9, "B2GP-PLYP-D3(BJ)": 0.63, "CCSD(T)": 0.83}, {"member": "Ir(iPr-amd) (X = iPr-amd, N,N'-diisopropylacetamidinato)", "note": "Ir(iPr-amd)⁻ has 1 stretched or broken Ir–N bond (2.98 Å). So this value isn't comparable with an intact ion's. The methods disagree on the spin of Ir(iPr-amd)⁻: the quartet is lower in B2GP-PLYP-D3(BJ), by up to 0.05 eV. The relaxed Ir(iPr-amd)⁻ is taken as the doublet in every method. In the reference determinant of B2GP-PLYP-D3(BJ), Ir(iPr-amd)⁻ is a mixture of spins (⟨S²⟩ is 1.21, against 0.75 for a pure doublet), which makes B2GP-PLYP-D3(BJ) less sure.", "ωB97M-V": 0.76, "PBE0-D3(BJ)": 0.72, "r²SCAN-D4": 0.83, "B2GP-PLYP-D3(BJ)": 0.54}, {"member": "Ir(dmae) (X = dmae, 2-dimethylaminoethoxo)", "note": "The doublet of Ir(dmae)⁻ lies too close to its quartet to be sure of its spin.", "ωB97M-V": 0.58, "PBE0-D3(BJ)": 0.62, "r²SCAN-D4": 0.75, "B2GP-PLYP-D3(BJ)": 0.48, "CCSD(T)": 0.56}], "agreement": {"margin": 0.05, "all methods": {"on_each_member's_sign": {"agree": 24, "disagree": 0}, "on_each_pair's_order": {"agree": 234, "disagree": 5, "too_close_to_tell": 37}}, "PBE0-D3(BJ) against ωB97M-V": {"on_each_member's_sign": {"agree": 24, "disagree": 0}, "on_each_pair's_order": {"agree": 248, "disagree": 1, "too_close_to_tell": 27}, "mean_difference": 0.0387, "mean_absolute_difference_as_percent_of_the_mean_size": 4.6, "mean_absolute_difference_in_changes_between_members_as_percent_of_their_mean_size": 11.7}, "r²SCAN-D4 against ωB97M-V": {"on_each_member's_sign": {"agree": 24, "disagree": 0}, "on_each_pair's_order": {"agree": 246, "disagree": 1, "too_close_to_tell": 29}, "mean_difference": 0.12, "mean_absolute_difference_as_percent_of_the_mean_size": 10.1, "mean_absolute_difference_in_changes_between_members_as_percent_of_their_mean_size": 13.2}, "B2GP-PLYP-D3(BJ) against ωB97M-V": {"on_each_member's_sign": {"agree": 24, "disagree": 0}, "on_each_pair's_order": {"agree": 243, "disagree": 4, "too_close_to_tell": 29}, "mean_difference": 0.00542, "mean_absolute_difference_as_percent_of_the_mean_size": 7.8, "mean_absolute_difference_in_changes_between_members_as_percent_of_their_mean_size": 25.0}, "CCSD(T) against ωB97M-V": {"on_each_member's_sign": {"agree": 20, "disagree": 0}, "on_each_pair's_order": {"agree": 168, "disagree": 1, "too_close_to_tell": 21}, "mean_difference": 0.177, "mean_absolute_difference_as_percent_of_the_mean_size": 14.6, "mean_absolute_difference_in_changes_between_members_as_percent_of_their_mean_size": 19.1}}}, {"quantity": "the peak of the total cross section for ionisation by electrons, in Å²", "methods_and_checks": ["The binary-encounter-Bethe (BEB) model, on PySCF's Hartree–Fock orbitals with its threshold moved to DFT's ionisation energy, or on G₀W₀'s levels from ωB97X-D3(BJ). Both have core potentials beyond Ne. On 1 measured peak cross section of a transition metal's compound, BEB on Hartree–Fock's levels is off by 0.30 Å² (2.0%), but that is too few to judge."], "members": [{"member": "IrCp (X = Cp)", "BEB on Hartree–Fock's levels": 17.6, "BEB on G₀W₀'s levels": 21.4}, {"member": "Ir(MeCp) (X = MeCp, methylcyclopentadienyl)", "BEB on Hartree–Fock's levels": 20.1, "BEB on G₀W₀'s levels": 24.5}, {"member": "Ir(EtCp) (X = EtCp, ethylcyclopentadienyl)", "BEB on Hartree–Fock's levels": 22.8, "BEB on G₀W₀'s levels": 27.5}, {"member": "Ir(C5Me5) (X = C5Me5, pentamethylcyclopentadienyl)", "note": "The methods disagree on the spin of Ir(C5Me5): the singlet is lower in B2GP-PLYP-D3(BJ), by up to 0.15 eV. The relaxed Ir(C5Me5) is taken as the triplet in every method.", "BEB on Hartree–Fock's levels": 30.4, "BEB on G₀W₀'s levels": 36.8}, {"member": "Ir(allyl) (X = allyl, allyl)", "BEB on Hartree–Fock's levels": 15.8, "BEB on G₀W₀'s levels": 18.2}, {"member": "IrH (X = H)", "BEB on Hartree–Fock's levels": 7.54, "BEB on G₀W₀'s levels": 8.66}, {"member": "IrMe (X = Me)", "BEB on Hartree–Fock's levels": 9.48, "BEB on G₀W₀'s levels": 11.2}, {"member": "Ir(SiH3) (X = SiH3, silyl)", "BEB on Hartree–Fock's levels": 11.8, "BEB on G₀W₀'s levels": 13.0}, {"member": "IrF (X = F)", "BEB on Hartree–Fock's levels": 6.44, "BEB on G₀W₀'s levels": 8.24}, {"member": "IrCl (X = Cl)", "BEB on Hartree–Fock's levels": 9.42, "BEB on G₀W₀'s levels": 11.0}, {"member": "IrBr (X = Br)", "BEB on Hartree–Fock's levels": 10.4, "BEB on G₀W₀'s levels": 11.9}, {"member": "IrI (X = I)", "BEB on Hartree–Fock's levels": 11.8, "BEB on G₀W₀'s levels": 13.3}, {"member": "Ir(NH2) (X = NH2, amido)", "BEB on Hartree–Fock's levels": 9.2, "BEB on G₀W₀'s levels": 11.2}, {"member": "Ir(NMe2) (X = NMe2, dimethylamido)", "BEB on Hartree–Fock's levels": 14.4, "BEB on G₀W₀'s levels": 17.3}, {"member": "Ir(OH) (X = OH, hydroxo)", "BEB on Hartree–Fock's levels": 8.36, "BEB on G₀W₀'s levels": 9.65}, {"member": "Ir(OMe) (X = OMe, methoxo)", "BEB on Hartree–Fock's levels": 11.0, "BEB on G₀W₀'s levels": 12.7}, {"member": "Ir(O2CH) (X = O2CH, formato)", "note": "The singlet of Ir(O2CH) lies too close to its triplet to be sure of its spin.", "BEB on Hartree–Fock's levels": 10.9, "BEB on G₀W₀'s levels": 13.1}, {"member": "Ir(OAc) (X = OAc, acetato)", "note": "The singlet of Ir(OAc) lies too close to its triplet to be sure of its spin.", "BEB on Hartree–Fock's levels": 13.7, "BEB on G₀W₀'s levels": 16.1}, {"member": "Ir(acac) (X = acac, acetylacetonato)", "BEB on Hartree–Fock's levels": 21.4, "BEB on G₀W₀'s levels": 25.6}, {"member": "Ir(hfac) (X = hfac, hexafluoroacetylacetonato)", "BEB on Hartree–Fock's levels": 21.4, "BEB on G₀W₀'s levels": 25.9}, {"member": "Ir(thd) (X = thd, 2,2,6,6-tetramethyl-3,5-heptanedionato)", "BEB on Hartree–Fock's levels": 36.3, "BEB on G₀W₀'s levels": 43.0}, {"member": "Ir(Me-amd) (X = Me-amd, N,N'-dimethylacetamidinato)", "BEB on Hartree–Fock's levels": 23.0, "BEB on G₀W₀'s levels": 27.2}, {"member": "Ir(iPr-amd) (X = iPr-amd, N,N'-diisopropylacetamidinato)", "BEB on Hartree–Fock's levels": 33.2, "BEB on G₀W₀'s levels": 39.1}, {"member": "Ir(dmae) (X = dmae, 2-dimethylaminoethoxo)", "BEB on Hartree–Fock's levels": 22.5, "BEB on G₀W₀'s levels": 26.6}], "agreement": {"BEB on G₀W₀'s levels against BEB on Hartree–Fock's levels": {"on_each_member's_sign": {"agree": 24, "disagree": 0}, "on_each_pair's_order": {"agree": 269, "disagree": 4, "too_close_to_tell": 3}, "mean_difference": 3.09, "mean_absolute_difference_as_percent_of_the_mean_size": 18.6, "mean_absolute_difference_in_changes_between_members_as_percent_of_their_mean_size": 20.9}}}, {"quantity": "the mean static electronic polarisability, in Å³", "methods_and_checks": ["ωB97M-V without its VV10 term, in PySCF, with all electrons in x2c-TZVPPall and diffuse functions. The polarisability is the electronic part alone, from the dipole in small static fields. The check that follows covers only the members that are marked as within it. On 16 measured polarisabilities (of hydrides, halides, three metallocenes and OsO4), ωB97M-V is off by a mean of 0.31 Å³ (3.6%), which passes the limit of 6% that was set beforehand, as do its trends."], "members": [{"member": "IrCp (X = Cp)", "ωB97M-V": 15.4}, {"member": "Ir(MeCp) (X = MeCp, methylcyclopentadienyl)", "ωB97M-V": 18.1}, {"member": "Ir(EtCp) (X = EtCp, ethylcyclopentadienyl)", "ωB97M-V": 19.2}, {"member": "Ir(C5Me5) (X = C5Me5, pentamethylcyclopentadienyl)", "note": "The methods disagree on the spin of Ir(C5Me5): the singlet is lower in B2GP-PLYP-D3(BJ), by up to 0.15 eV. The relaxed Ir(C5Me5) is taken as the triplet in every method.", "ωB97M-V": 26.4}, {"member": "Ir(allyl) (X = allyl, allyl)", "ωB97M-V": 11.1}, {"member": "IrH (X = H)", "ωB97M-V": 6.02}, {"member": "IrMe (X = Me)", "ωB97M-V": 8.91}, {"member": "Ir(SiH3) (X = SiH3, silyl)", "ωB97M-V": 10.5}, {"member": "IrF (X = F)", "ωB97M-V": 6.17}, {"member": "IrCl (X = Cl)", "ωB97M-V": 8.21}, {"member": "IrBr (X = Br)", "ωB97M-V": 9.34}, {"member": "IrI (X = I)", "ωB97M-V": 11.4}, {"member": "Ir(NH2) (X = NH2, amido)", "ωB97M-V": 8.54}, {"member": "Ir(NMe2) (X = NMe2, dimethylamido)", "ωB97M-V": 13.1}, {"member": "Ir(OH) (X = OH, hydroxo)", "ωB97M-V": 7.3}, {"member": "Ir(OMe) (X = OMe, methoxo)", "ωB97M-V": 9.6}, {"member": "Ir(O2CH) (X = O2CH, formato)", "note": "The singlet of Ir(O2CH) lies too close to its triplet to be sure of its spin.", "ωB97M-V": 8.35}, {"member": "Ir(OAc) (X = OAc, acetato)", "note": "The singlet of Ir(OAc) lies too close to its triplet to be sure of its spin.", "ωB97M-V": 10.5}, {"member": "Ir(acac) (X = acac, acetylacetonato)", "ωB97M-V": 17.3}, {"member": "Ir(hfac) (X = hfac, hexafluoroacetylacetonato)", "ωB97M-V": 17.3}, {"member": "Ir(thd) (X = thd, 2,2,6,6-tetramethyl-3,5-heptanedionato)", "ωB97M-V": 28.3}, {"member": "Ir(Me-amd) (X = Me-amd, N,N'-dimethylacetamidinato)", "ωB97M-V": 17.6}, {"member": "Ir(iPr-amd) (X = iPr-amd, N,N'-diisopropylacetamidinato)", "ωB97M-V": 24.4}, {"member": "Ir(dmae) (X = dmae, 2-dimethylaminoethoxo)", "ωB97M-V": 16.3}]}]}